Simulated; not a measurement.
{"material": "amorphous La₀.₇B₀.₃O₁.₅ on Si", "family": "amorphous insulators on silicon, germanium and other cubic channels", "design": {"channel": "Si", "host": "La", "guest": "B", "share": 0.3, "nitrogen": 0}, "what": "one periodic stack of amorphous La₀.₇B₀.₃O₁.₅ and Si(001), with two interfaces", "formula": "La31B13O82Si88", "method": "A stack is periodic, with two abrupt interfaces on Si(001), and has no native oxide, interlayer, hydrogen or fixed charge. The insulator has just enough extra anions to take the electrons of the faces' cut bonds. The insulator was melted and quenched between the faces by the learned potential PET-MAD, with every mass set to 25 u, under restraints that keep the channel whole, its back bonds free of anions, the anions apart and the film unpolarised. Then r²SCAN relaxed it for up to about eight steps at one k-point, with the channel's inner planes held, and lined up the two sides by the potentials at their atoms. The insulator's edges are medians over 6 cells of the glass alone, which PET-MAD quenched and r²SCAN relaxed. They are from PBE0 with 1/ε∞ of exact exchange, in one snapshot of PET-MAD's zero-point and 300 K vibrations. The channel's edges are HSE06's at r²SCAN's lattice, with the valence edge raised as spin–orbit coupling raises r²SCAN's. The code is our DFT code, but for the channel's lattice and spin–orbit shift and the glass's ε∞, which are VASP's.", "check_against_measurements": {"summary": "This method failed its check, against internal photoemission from one group on 12 channels and photoemission from seven groups on silicon. Between channels, a change in the insulator's conduction edge over the channel's valence edge was 0.68 eV off (root mean square), where 0.5 was allowed and predicting no change gives 0.70. A change of insulator was 0.69 eV off for electrons, against 0.64, and 0.87 for holes, against 0.92. Without silica, both were about twice as far off as predicting no change. Against internal photoemission, the conduction edges of insulators other than silica lay 0.5 eV too low on silicon, on average, and 0.5 eV too high on germanium. Barriers for holes were 0.7 eV too high on average, and Al₂O₃'s and HfO₂'s on silicon 0.9 to 2.3 eV too high. Nine of the alloy channels weren't compared, SiGe among them. The channel's gap, which the barrier for electrons subtracts, is unchecked, as are the density, the permittivity and the bonds.", "properties": {}}, "caveats": ["The potential feels no long-range field, and it sets where the ions near the interface end up, and so the interface's dipole. Melting eight pairs again in r²SCAN moved their mean barriers by up to 0.7 eV, and the standard errors leave that out.", "A stack has a gap if r²SCAN gives it over 0.3 eV at its one k-point. The others are averaged in, and the mean is unsound if they are the majority.", "By our own rule, a cell is partly crystallised if its cations' strongest Bragg peak is over half a perfect crystal's. Glassy ones have 0.15 to 0.4 of it, and some lie between.", "The hybrid's gaps of these glasses can miss those of real films by about 2 eV either way. Silica's is 9.9 eV against a measured 8.9 (Afanas'ev and Stesmans, 2000)."], "against_photoemission": "This very pair wasn't compared. In the check's AlLaO₃ on Si, the insulator's conduction edge over the channel's valence edge is within 0.1 eV of one group's measured value, and the barrier for holes is 0.36 eV above what follows from that group's gap of the insulator. In the check's LaLuO₃ on Si, the insulator's conduction edge over the channel's valence edge is 0.12 eV below one group's measured value, and the barrier for holes is 0.21 eV above what follows from that group's gap of the insulator. In the check's LaScO₃ on Si, the insulator's conduction edge over the channel's valence edge is 0.18 eV below one group's measured value, and the barrier for holes is within 0.1 eV of what follows from that group's gap of the insulator. This design may miss by another amount.", "this_stack": {"electron_barrier_ev": 2.05, "hole_barrier_ev": 2.835, "r2scan_gap_at_one_k_point_ev": 1.357}, "mean_of_all_stacks": {"electron_barrier_ev": 2.411, "hole_barrier_ev": 2.474, "percent_with_a_gap": 70.0}, "partly_crystallised": false, "strongest_bragg_peak_of_the_cations": 0.189, "mean_atom_of_the_channel_faces": {"bonds_to_insulator_anions": 1.938, "bonds_to_insulator_cations": 0.0, "bonds_along_the_face": 0.125, "share_with_under_four_bonds": 0.0}, "largest_force_left_ev_angstrom": 0.081, "quench_ps": 13.8, "structure_from_learned_potential": {"lattice_angstrom": [[10.88, 0.0, 0.0], [0.0, 10.88, 0.0], [0.0, 0.0, 31.427]], "sites_fractional": [["Si", 0.0272, 0.0208, 0.4333], ["Si", 0.2347, 0.2275, 0.4348], ["Si", 0.9965, 0.4754, 0.433], ["Si", 0.3042, 0.7944, 0.4312], ["Si", 0.4693, 0.9508, 0.4304], ["Si", 0.8041, 0.249, 0.4453], ["Si", 0.511, 0.5355, 0.4313], ["Si", 0.7287, 0.7397, 0.4325], ["Si", 0.1315, 0.3684, 0.3886], ["Si", 0.3766, 0.1173, 0.3924], ["Si", 0.1358, 0.877, 0.3922], ["Si", 0.3739, 0.6356, 0.3871], ["Si", 0.6116, 0.3811, 0.3925], ["Si", 0.8834, 0.1248, 0.3909], ["Si", 0.6255, 0.8741, 0.3865], ["Si", 0.8802, 0.625, 0.3941], ["Si", 0.0018, 0.2499, 0.3455], ["Si", 0.2521, 0.0009, 0.3463], ["Si", 0.0033, 0.751, 0.3492], ["Si", 0.2507, 0.5016, 0.3465], ["Si", 0.4968, 0.2485, 0.3479], ["Si", 0.7525, 0.0041, 0.347], ["Si", 0.5017, 0.7516, 0.3435], ["Si", 0.7521, 0.5002, 0.3488], ["Si", 0.125, 0.125, 0.3029], ["Si", 0.375, 0.375, 0.3029], ["Si", 0.125, 0.625, 0.3029], ["Si", 0.375, 0.875, 0.3029], ["Si", 0.625, 0.125, 0.3029], ["Si", 0.875, 0.375, 0.3029], ["Si", 0.625, 0.625, 0.3029], ["Si", 0.875, 0.875, 0.3029], ["Si", 0.0, 0.0, 0.2596], ["Si", 0.25, 0.25, 0.2596], ["Si", 0.0, 0.5, 0.2596], ["Si", 0.25, 0.75, 0.2596], ["Si", 0.5, 0.0, 0.2596], ["Si", 0.75, 0.25, 0.2596], ["Si", 0.5, 0.5, 0.2596], ["Si", 0.75, 0.75, 0.2596], ["Si", 0.125, 0.375, 0.2164], ["Si", 0.375, 0.125, 0.2164], ["Si", 0.125, 0.875, 0.2164], ["Si", 0.375, 0.625, 0.2164], ["Si", 0.625, 0.375, 0.2164], ["Si", 0.875, 0.125, 0.2164], ["Si", 0.625, 0.875, 0.2164], ["Si", 0.875, 0.625, 0.2164], ["Si", 0.0, 0.25, 0.1731], ["Si", 0.25, 0.0, 0.1731], ["Si", 0.0, 0.75, 0.1731], ["Si", 0.25, 0.5, 0.1731], ["Si", 0.5, 0.25, 0.1731], ["Si", 0.75, 0.0, 0.1731], ["Si", 0.5, 0.75, 0.1731], ["Si", 0.75, 0.5, 0.1731], ["Si", 0.125, 0.125, 0.1298], ["Si", 0.375, 0.375, 0.1298], ["Si", 0.125, 0.625, 0.1298], ["Si", 0.375, 0.875, 0.1298], ["Si", 0.625, 0.125, 0.1298], ["Si", 0.875, 0.375, 0.1298], ["Si", 0.625, 0.625, 0.1298], ["Si", 0.875, 0.875, 0.1298], ["Si", 0.9975, 0.0016, 0.086], ["Si", 0.2472, 0.2522, 0.0866], ["Si", 0.0021, 0.499, 0.0861], ["Si", 0.2494, 0.7513, 0.0851], ["Si", 0.4963, 0.0033, 0.086], ["Si", 0.7496, 0.2511, 0.0837], ["Si", 0.5056, 0.4976, 0.086], ["Si", 0.7482, 0.7525, 0.0887], ["Si", 0.1269, 0.3772, 0.041], ["Si", 0.3699, 0.1286, 0.0426], ["Si", 0.1222, 0.8787, 0.0419], ["Si", 0.381, 0.6248, 0.0439], ["Si", 0.632, 0.381, 0.0382], ["Si", 0.8743, 0.1237, 0.0398], ["Si", 0.6214, 0.8736, 0.0453], ["Si", 0.8774, 0.6319, 0.0468], ["Si", 0.0194, 0.2338, 0.9976], ["Si", 0.224, 0.0234, 0.9987], ["Si", 0.9785, 0.7689, 0.0003], ["Si", 0.2778, 0.486, 0.0004], ["Si", 0.4767, 0.2731, 0.0005], ["Si", 0.7618, 0.9711, 0.0007], ["Si", 0.52, 0.732, 0.0002], ["Si", 0.7457, 0.5379, 0.9988], ["La", 0.2763, 0.2983, 0.6186], ["O", 0.0893, 0.7031, 0.6484], ["O", 0.0284, 0.7176, 0.9548], ["O", 0.8862, 0.6634, 0.671], ["La", 0.4484, 0.1541, 0.5197], ["O", 0.4091, 0.1021, 0.6433], ["O", 0.1262, 0.4938, 0.7906], ["O", 0.13, 0.2286, 0.8654], ["O", 0.0834, 0.1347, 0.7794], ["O", 0.6051, 0.1193, 0.8794], ["La", 0.739, 0.7596, 0.9173], ["B", 0.3033, 0.9396, 0.5755], ["O", 0.1895, 0.8712, 0.7655], ["O", 0.3788, 0.3816, 0.985], ["La", 0.5138, 0.4885, 0.6909], ["O", 0.1762, 0.2177, 0.6865], ["B", 0.0071, 0.6528, 0.5604], ["O", 0.1249, 0.1293, 0.4502], ["La", 0.9739, 0.3573, 0.5308], ["O", 0.47, 0.7869, 0.9556], ["O", 0.2876, 0.029, 0.5452], ["O", 0.8725, 0.2477, 0.585], ["O", 0.6977, 0.0017, 0.9552], ["B", 0.495, 0.185, 0.6611], ["O", 0.9669, 0.2907, 0.9536], ["B", 0.9174, 0.1355, 0.5982], ["O", 0.4473, 0.2755, 0.6858], ["O", 0.6236, 0.0985, 0.5598], ["O", 0.8888, 0.4545, 0.8705], ["O", 0.2733, 0.9624, 0.9551], ["La", 0.3039, 0.0401, 0.7055], ["O", 0.1949, 0.8939, 0.5936], ["B", 0.0878, 0.8904, 0.7397], ["O", 0.5225, 0.6312, 0.627], ["La", 0.8142, 0.1617, 0.908], ["La", 0.3172, 0.522, 0.8212], ["O", 0.8065, 0.1907, 0.4921], ["O", 0.9395, 0.0399, 0.5699], ["O", 0.6223, 0.6535, 0.726], ["La", 0.9887, 0.1479, 0.7131], ["O", 0.7437, 0.804, 0.4783], ["O", 0.9329, 0.5513, 0.5656], ["O", 0.6665, 0.2945, 0.4324], ["La", 0.4782, 0.0015, 0.9253], ["O", 0.5361, 0.4394, 0.823], ["O", 0.3338, 0.3066, 0.7808], ["La", 0.7612, 0.8162, 0.7172], ["O", 0.6489, 0.409, 0.7591], ["O", 0.7013, 0.5708, 0.8817], ["O", 0.1599, 0.361, 0.5588], ["La", 0.9882, 0.3119, 0.8139], ["O", 0.2912, 0.375, 0.8796], ["B", 0.4139, 0.2122, 0.7829], ["O", 0.5171, 0.2075, 0.9567], ["O", 0.3662, 0.5685, 0.7452], ["La", 0.6757, 0.6366, 0.8081], ["O", 0.4467, 0.2981, 0.5737], ["La", 0.8284, 0.4809, 0.7142], ["La", 0.0331, 0.6921, 0.8058], ["B", 0.5124, 0.5833, 0.5862], ["O", 0.9524, 0.7697, 0.5648], ["O", 0.6194, 0.6375, 0.4444], ["O", 0.9408, 0.1146, 0.6404], ["O", 0.5774, 0.8426, 0.8712], ["La", 0.7606, 0.66, 0.6044], ["O", 0.122, 0.1282, 0.9857], ["La", 0.4485, 0.7808, 0.7423], ["O", 0.9513, 0.3304, 0.7415], ["O", 0.1298, 0.653, 0.5502], ["O", 0.673, 0.8472, 0.7858], ["O", 0.857, 0.6142, 0.7734], ["La", 0.0284, 0.4975, 0.9264], ["O", 0.3863, 0.0892, 0.7779], ["La", 0.5833, 0.9525, 0.6254], ["O", 0.226, 0.554, 0.9584], ["La", 0.2325, 0.7557, 0.9225], ["O", 0.2878, 0.7575, 0.4825], ["O", 0.5773, 0.9151, 0.7022], ["O", 0.0418, 0.5252, 0.6907], ["La", 0.5063, 0.3114, 0.8888], ["O", 0.8309, 0.5352, 0.9566], ["O", 0.162, 0.6323, 0.8704], ["B", 0.0103, 0.6295, 0.6698], ["O", 0.6583, 0.8155, 0.5631], ["B", 0.7686, 0.4628, 0.8864], ["O", 0.0996, 0.9542, 0.7011], ["O", 0.4055, 0.6068, 0.5636], ["B", 0.2491, 0.2558, 0.8758], ["O", 0.5164, 0.9661, 0.4805], ["O", 0.8299, 0.174, 0.835], ["O", 0.0694, 0.5048, 0.4769], ["La", 0.2682, 0.4976, 0.5125], ["O", 0.297, 0.2843, 0.4771], ["O", 0.5412, 0.2381, 0.7923], ["La", 0.6589, 0.3074, 0.5951], ["O", 0.3426, 0.8324, 0.6823], ["O", 0.6363, 0.6402, 0.9848], ["B", 0.4628, 0.8089, 0.8548], ["B", 0.5769, 0.3656, 0.7903], ["O", 0.6136, 0.5357, 0.5661], ["O", 0.8381, 0.9489, 0.881], ["La", 0.1999, 0.0331, 0.8268], ["La", 0.2046, 0.4179, 0.7232], ["O", 0.0459, 0.8944, 0.8561], ["O", 0.8623, 0.8614, 0.9855], ["O", 0.9745, 0.9566, 0.4764], ["O", 0.4091, 0.8753, 0.5816], ["O", 0.8923, 0.3732, 0.4511], ["La", 0.6732, 0.0367, 0.8177], ["O", 0.9725, 0.854, 0.7513], ["O", 0.881, 0.7499, 0.8585], ["O", 0.4532, 0.5113, 0.4774], ["O", 0.3075, 0.4789, 0.6554], ["O", 0.4507, 0.7164, 0.8253], ["La", 0.296, 0.701, 0.627], ["La", 0.1225, 0.8623, 0.5201], ["La", 0.528, 0.7486, 0.5139], ["O", 0.7044, 0.4512, 0.6516], ["O", 0.3611, 0.873, 0.8698], ["O", 0.7136, 0.3584, 0.9019], ["O", 0.7793, 0.8675, 0.6413], ["La", 0.9907, 0.8962, 0.63], ["B", 0.9251, 0.8706, 0.8647], ["O", 0.6157, 0.1707, 0.6506], ["La", 0.7742, 0.9833, 0.5214], ["O", 0.3348, 0.1604, 0.8786]]}, "structure_after_r2scan": {"lattice_angstrom": [[10.88, 0.0, 0.0], [0.0, 10.88, 0.0], [0.0, 0.0, 31.427]], "sites_fractional": [["Si", 0.0256, 0.0223, 0.4328], ["Si", 0.233, 0.2284, 0.4332], ["Si", 0.9955, 0.477, 0.4325], ["Si", 0.298, 0.7943, 0.4315], ["Si", 0.4628, 0.9484, 0.4303], ["Si", 0.8045, 0.25, 0.4435], ["Si", 0.5094, 0.5371, 0.4314], ["Si", 0.7265, 0.7408, 0.4326], ["Si", 0.1303, 0.3709, 0.3881], ["Si", 0.3753, 0.1173, 0.3919], ["Si", 0.1328, 0.8775, 0.3915], ["Si", 0.3717, 0.6363, 0.3871], ["Si", 0.609, 0.3815, 0.3925], ["Si", 0.8824, 0.1241, 0.3896], ["Si", 0.6231, 0.8745, 0.3868], ["Si", 0.8789, 0.6269, 0.3944], ["Si", 0.0018, 0.2503, 0.3451], ["Si", 0.2514, 0.0003, 0.3458], ["Si", 0.0019, 0.7507, 0.3486], ["Si", 0.2509, 0.5017, 0.346], ["Si", 0.497, 0.2483, 0.3476], ["Si", 0.7509, 0.003, 0.3466], ["Si", 0.501, 0.7512, 0.3434], ["Si", 0.7507, 0.4993, 0.3492], ["Si", 0.125, 0.125, 0.3029], ["Si", 0.375, 0.375, 0.3029], ["Si", 0.125, 0.625, 0.3029], ["Si", 0.375, 0.875, 0.3029], ["Si", 0.625, 0.125, 0.3029], ["Si", 0.875, 0.375, 0.3029], ["Si", 0.625, 0.625, 0.3029], ["Si", 0.875, 0.875, 0.3029], ["Si", 0.0, 0.0, 0.2596], ["Si", 0.25, 0.25, 0.2596], ["Si", 0.0, 0.5, 0.2596], ["Si", 0.25, 0.75, 0.2596], ["Si", 0.5, 0.0, 0.2596], ["Si", 0.75, 0.25, 0.2596], ["Si", 0.5, 0.5, 0.2596], ["Si", 0.75, 0.75, 0.2596], ["Si", 0.125, 0.375, 0.2164], ["Si", 0.375, 0.125, 0.2164], ["Si", 0.125, 0.875, 0.2164], ["Si", 0.375, 0.625, 0.2164], ["Si", 0.625, 0.375, 0.2164], ["Si", 0.875, 0.125, 0.2164], ["Si", 0.625, 0.875, 0.2164], ["Si", 0.875, 0.625, 0.2164], ["Si", 0.0, 0.25, 0.1731], ["Si", 0.25, 0.0, 0.1731], ["Si", 0.0, 0.75, 0.1731], ["Si", 0.25, 0.5, 0.1731], ["Si", 0.5, 0.25, 0.1731], ["Si", 0.75, 0.0, 0.1731], ["Si", 0.5, 0.75, 0.1731], ["Si", 0.75, 0.5, 0.1731], ["Si", 0.125, 0.125, 0.1298], ["Si", 0.375, 0.375, 0.1298], ["Si", 0.125, 0.625, 0.1298], ["Si", 0.375, 0.875, 0.1298], ["Si", 0.625, 0.125, 0.1298], ["Si", 0.875, 0.375, 0.1298], ["Si", 0.625, 0.625, 0.1298], ["Si", 0.875, 0.875, 0.1298], ["Si", 0.9976, 0.0001, 0.0859], ["Si", 0.2472, 0.2512, 0.0863], ["Si", 0.0029, 0.4973, 0.0863], ["Si", 0.2499, 0.75, 0.0855], ["Si", 0.496, 0.0027, 0.0863], ["Si", 0.7497, 0.2502, 0.0839], ["Si", 0.5061, 0.4961, 0.0864], ["Si", 0.7487, 0.7513, 0.0888], ["Si", 0.1244, 0.3741, 0.0405], ["Si", 0.3691, 0.1256, 0.0424], ["Si", 0.1223, 0.8751, 0.042], ["Si", 0.3789, 0.6204, 0.0449], ["Si", 0.63, 0.3779, 0.0383], ["Si", 0.8714, 0.1208, 0.04], ["Si", 0.6173, 0.8694, 0.046], ["Si", 0.8762, 0.6276, 0.0473], ["Si", 0.0162, 0.2288, 0.9974], ["Si", 0.2219, 0.021, 0.9989], ["Si", 0.9764, 0.7643, 0.0011], ["Si", 0.277, 0.4827, 0.0004], ["Si", 0.475, 0.2702, 0.0004], ["Si", 0.7584, 0.9659, 0.0021], ["Si", 0.5158, 0.7269, 0.001], ["Si", 0.7433, 0.5349, 0.9993], ["La", 0.2686, 0.2977, 0.6191], ["O", 0.0935, 0.6925, 0.6573], ["O", 0.0196, 0.7132, 0.9545], ["O", 0.8839, 0.6578, 0.6716], ["La", 0.4272, 0.1441, 0.5221], ["O", 0.3995, 0.0998, 0.6426], ["O", 0.1148, 0.4847, 0.7906], ["O", 0.1314, 0.2143, 0.8644], ["O", 0.0873, 0.1278, 0.7769], ["O", 0.6025, 0.1058, 0.8782], ["La", 0.7493, 0.7514, 0.9196], ["B", 0.2875, 0.9281, 0.5736], ["O", 0.2069, 0.8762, 0.7613], ["O", 0.3781, 0.3789, 0.9839], ["La", 0.5073, 0.489, 0.6902], ["O", 0.1763, 0.221, 0.6871], ["B", 0.0025, 0.6319, 0.5645], ["O", 0.1224, 0.132, 0.4488], ["La", 0.9692, 0.3455, 0.53], ["O", 0.4577, 0.7813, 0.9576], ["O", 0.2629, 0.0108, 0.5416], ["O", 0.8661, 0.225, 0.582], ["O", 0.6937, 0.9927, 0.956], ["B", 0.4902, 0.1803, 0.6588], ["O", 0.9629, 0.2821, 0.9528], ["B", 0.9153, 0.116, 0.5963], ["O", 0.4485, 0.2738, 0.6836], ["O", 0.6125, 0.106, 0.5545], ["O", 0.8965, 0.4458, 0.8689], ["O", 0.2702, 0.9603, 0.955], ["La", 0.3019, 0.0459, 0.7066], ["O", 0.1838, 0.8817, 0.5944], ["B", 0.0982, 0.884, 0.7379], ["O", 0.517, 0.6287, 0.6264], ["La", 0.8104, 0.1449, 0.9083], ["La", 0.3049, 0.5181, 0.8236], ["O", 0.8102, 0.1915, 0.4903], ["O", 0.9295, 0.0146, 0.5698], ["O", 0.6135, 0.6575, 0.724], ["La", 0.9899, 0.148, 0.71], ["O", 0.7418, 0.8061, 0.4783], ["O", 0.9263, 0.5313, 0.5681], ["O", 0.6658, 0.2938, 0.4313], ["La", 0.477, 0.992, 0.9267], ["O", 0.5233, 0.4456, 0.8264], ["O", 0.326, 0.3043, 0.78], ["La", 0.7602, 0.8111, 0.7209], ["O", 0.6311, 0.42, 0.7611], ["O", 0.7116, 0.5637, 0.8803], ["O", 0.1565, 0.3447, 0.5568], ["La", 0.983, 0.2929, 0.8139], ["O", 0.2884, 0.3647, 0.8801], ["B", 0.4088, 0.2138, 0.7841], ["O", 0.5188, 0.2033, 0.9568], ["O", 0.3565, 0.5696, 0.7456], ["La", 0.6609, 0.6407, 0.8118], ["O", 0.4374, 0.2955, 0.5746], ["La", 0.8143, 0.4756, 0.7166], ["La", 0.0201, 0.6789, 0.8068], ["B", 0.5064, 0.5773, 0.5859], ["O", 0.947, 0.748, 0.57], ["O", 0.6182, 0.6382, 0.4442], ["O", 0.9503, 0.1012, 0.6379], ["O", 0.5756, 0.8132, 0.8748], ["La", 0.7522, 0.651, 0.606], ["O", 0.1207, 0.1255, 0.9854], ["La", 0.4406, 0.7821, 0.7422], ["O", 0.9111, 0.308, 0.7451], ["O", 0.1253, 0.6342, 0.5549], ["O", 0.6641, 0.8494, 0.7885], ["O", 0.8403, 0.6207, 0.7731], ["La", 0.0299, 0.4887, 0.9268], ["O", 0.3908, 0.0893, 0.7791], ["La", 0.5651, 0.9342, 0.6314], ["O", 0.2236, 0.554, 0.9592], ["La", 0.2227, 0.7571, 0.9224], ["O", 0.274, 0.7571, 0.4822], ["O", 0.5782, 0.9252, 0.7078], ["O", 0.0266, 0.5056, 0.6917], ["La", 0.506, 0.3025, 0.889], ["O", 0.8271, 0.5295, 0.9567], ["O", 0.1582, 0.6188, 0.8718], ["B", 0.0055, 0.6174, 0.6733], ["O", 0.6496, 0.8109, 0.5643], ["B", 0.7747, 0.4536, 0.8834], ["O", 0.0999, 0.9517, 0.6998], ["O", 0.3991, 0.6007, 0.5637], ["B", 0.2494, 0.2447, 0.8754], ["O", 0.5082, 0.9645, 0.4805], ["O", 0.8276, 0.148, 0.8347], ["O", 0.0664, 0.5042, 0.4771], ["La", 0.2651, 0.4902, 0.5128], ["O", 0.2974, 0.2842, 0.4754], ["O", 0.5329, 0.247, 0.7955], ["La", 0.6517, 0.2999, 0.5933], ["O", 0.359, 0.8371, 0.6771], ["O", 0.6339, 0.6375, 0.985], ["B", 0.4602, 0.7974, 0.8568], ["B", 0.5635, 0.3753, 0.793], ["O", 0.6068, 0.5261, 0.5667], ["O", 0.879, 0.9367, 0.897], ["La", 0.2024, 0.0244, 0.826], ["La", 0.2042, 0.4231, 0.7236], ["O", 0.0661, 0.8757, 0.8593], ["O", 0.8591, 0.8563, 0.9884], ["O", 0.9719, 0.9586, 0.4758], ["O", 0.3986, 0.8727, 0.5789], ["O", 0.89, 0.3753, 0.4491], ["La", 0.6539, 0.0481, 0.8108], ["O", 0.9893, 0.8351, 0.7507], ["O", 0.8837, 0.7524, 0.8597], ["O", 0.4496, 0.5174, 0.4775], ["O", 0.3022, 0.4792, 0.6555], ["O", 0.4395, 0.712, 0.8251], ["La", 0.2901, 0.6967, 0.6263], ["La", 0.1017, 0.8495, 0.5212], ["La", 0.5193, 0.7495, 0.5152], ["O", 0.6961, 0.4462, 0.6529], ["O", 0.3632, 0.8693, 0.8712], ["O", 0.7167, 0.348, 0.8963], ["O", 0.767, 0.8572, 0.6451], ["La", 0.9821, 0.8782, 0.633], ["B", 0.9457, 0.8611, 0.8717], ["O", 0.6089, 0.1584, 0.6476], ["La", 0.7609, 0.989, 0.5204], ["O", 0.3373, 0.1514, 0.8777]]}, "definitions": "The barrier for holes is the channel's valence edge less the insulator's, and that for electrons is the insulator's conduction edge less the channel's. By our own rule, the glass's valence edge passes over one filled level for every 20 anions, which in oxides usually puts it 0.2 to 0.7 eV under the highest, and with nitrogen can put it further. Its conduction edge passes over up to as many empty levels that are spread over fewer than ten atoms.", "run_times": ["r²SCAN and HSE06 on the channel's crystal in our DFT code (8 atoms): 26 s on 16 vCPUs (Intel Xeon).", "melt, quench and vibrations of the glass with PET-MAD, 6 runs (100 atoms): 1,218 to 2,133 s each on 4 vCPUs (AMD EPYC, Intel Xeon).", "r²SCAN relaxation of the glass in our DFT code, 6 runs (100 atoms): 133 to 934 s each on 16 vCPUs (AMD EPYC, Intel Xeon).", "levels of the glass in our DFT code, once with HSE06 and twice with dielectric-dependent PBE0, 6 runs (100 atoms): 219 to 405 s each on 16 vCPUs (AMD EPYC, Intel Xeon).", "melt and quench of the insulator on the channel with PET-MAD, 10 runs (214 atoms): 681 to 6,609 s each on 16 vCPUs (AMD EPYC, Intel Xeon).", "r²SCAN relaxation of the stack in our DFT code, 10 runs (214 atoms): 120 to 670 s each on 16 vCPUs (AMD EPYC, Intel Xeon)."]}